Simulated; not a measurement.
{"formula": "HfSe2S", "space_group": "P2_1/m", "property": "surface energy and band edges", "of": {"face": "(1 0 0)", "termination": "Se, with Hf at 1.41 Å beneath it as cut"}, "method": {"name": "r²SCAN+rVV10 on a slab, with HSE06 for the band edges that are marked so", "program": "dft", "known_error": "In our tests on ten faces, ionisation energies were on average 0.4 eV off in HSE06 and 0.8 in r²SCAN, and up to 1.1 and 1.7 too low (MgO), and seven faces' affinities 0.3 and 0.4 eV off on average, and up to 0.9 and 1.2; the surface energy is untested."}, "notes": ["The band edges are the crystal's own, and leave out the face's states in the gap.", "Layers, chains or molecules can stay where the learned potential left them, with forces under the limit, so the outer atoms' moves are unsure.", "The cut isn't flat, but goes round some atoms.", "The cut breaks 5.8 Hf–S (2.79 Å) bonds per nm², for the two new faces together.", "The slab is bare and stoichiometric. A learned potential (PET-OMat) chose its cut and starting positions, from which r²SCAN+rVV10 relaxed it, with its middle held. A reconstruction may have been missed.", "The values leave out spin–orbit coupling."], "caution": "The crystal's structure or ground state is in some doubt; see the notes after the results.", "values": {"surface_energy_J_per_m2": 0.35, "ionisation_energy_eV": 5.42, "electron_affinity_eV": 4.82, "ionisation_energy_hse06_eV": 5.66, "electron_affinity_hse06_eV": 4.59, "gap_at_face_eV": 0.41, "filled_surface_states_above_valence_top_eV": 0.19, "tensile_surface_stress_averaged_over_directions_N_per_m": 0.0, "outer_atoms_move_out_from_slab_middle_A": {"Se": 0.05}}, "structure": {"cell": {"a": 5.252, "b": 3.671, "c": 9.333, "beta": 97.67}, "sites": [["Hf", "2e", 0.2165, 0.25, 0.3534], ["Se", "2e", 0.0535, 0.25, 0.8219], ["Se", "2e", 0.6078, 0.25, 0.8287], ["S", "2e", 0.7377, 0.25, 0.4511]], "relaxed_in": "r²SCAN+rVV10", "starting_structure": "a calculated one from the Open Quantum Materials Database", "slab": {"atoms": 32, "thickness_A": 20.8, "surface_cell": {"a": 3.67, "b": 9.33, "gamma": 90.0}}}, "ground_state": {"method": "r²SCAN+rVV10", "program": "dft", "energy_above_hull_meV_per_atom": 0, "magnetic_order": "none"}, "notes_on_the_results": {"notes": ["Another cut of this face gives 0.34 J/m².", "The remaining notes are on the crystal's structure and ground state.", "At its size, the gap in r²SCAN+rVV10 is typically 20 to 40% too narrow, by our tests, and can be under half the real one."]}, "run_times": {"this_property": ["The learned potential PET-OMat, first guess at the structure, which DFT may not use (8 atoms): 9 s on 4 vCPUs (AMD EPYC).", "The learned potential PET-OMat, screening and relaxations of candidate slabs, 3 runs (at most 128 atoms): from 23 s (1 face) to 1.9 min (14 faces) on 16 vCPUs (Intel Xeon), summing to 2.8 min.", "r²SCAN+rVV10 relaxation in a fixed cell, 2 runs (cell with vacuum): 50 s (16 atoms, 30 k-points, 4 steps) and 67 s (24 atoms, 18 k-points, 5 steps) on 4 vCPUs (Intel Xeon).", "r²SCAN+rVV10 relaxation in a fixed cell (24 atoms, 18 k-points, cell with vacuum, 6 steps): 4 s on one H100 GPU.", "r²SCAN+rVV10 single point, 6 runs: from 11 s (8 atoms, 168 k-points) to 66 s (24 atoms, 32 k-points, cell with vacuum) on 4 vCPUs, summing to 2.9 min.", "r²SCAN+rVV10 relaxation in a fixed cell, 5 runs (cell with vacuum): from 22 s (24 atoms, 30 k-points, 2 steps) to 60 s (40 atoms, 18 k-points, 5 steps) on 16 vCPUs, summing to 3.6 min.", "r²SCAN+rVV10 single point, 5 runs (cell with vacuum): from 26 s (24 atoms, 48 k-points) to 58 s (40 atoms, 24 k-points) on 16 vCPUs (Intel Xeon), summing to 3.8 min.", "r²SCAN+rVV10 single point, 4 runs (cell with vacuum): from 23 s (16 atoms, 20 k-points) to 54 s (24 atoms, 10 k-points) on 4 vCPUs (Intel Xeon), summing to 2.8 min.", "r²SCAN+rVV10 single point with band energies, 4 runs (cell with vacuum): from 46 s (24 atoms, 48 k-points, bands at 33 k-points) to 2.2 min (32 atoms, 32 k-points, bands at 21 k-points) on 16 vCPUs (Intel Xeon), summing to 6.0 min.", "r²SCAN+rVV10 single point with band energies, 2 runs (8 atoms, bands at 1 k-point): 11 s (80 k-points) and 15 s (120 k-points) on 4 vCPUs (Intel Xeon).", "HSE06 single point with band energies (8 atoms, 80 k-points, bands at 2 k-points): 19 s on 16 vCPUs (AMD EPYC).", "HSE06 single point, 4 runs (cell with vacuum): from 48 s (16 atoms, 20 k-points) to 2.1 min (24 atoms, 10 k-points) on 16 vCPUs (Intel Xeon), summing to 6.6 min.", "Together these used 6.7 vCPU-hours and 4 s of an H100.", "These runs were for 4 cuts of its faces together."]}}